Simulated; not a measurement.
{"formula": "SrAu2InAl", "space_group": "P4/nmm", "property": "optical response and colour of a metal", "method": {"name": "r²SCAN", "program": "dft", "known_error": "In our tests on 21 metals, its reflectance near 633 nm missed the measured one by 4 percentage points in the median, but by 19 to 28 in copper, TiN and AuAl₂, and in an earlier test by 38 in VN."}, "notes": ["The spectrum is that of independent particles, without local fields or spin–orbit coupling. The free electrons' damping isn't calculated, but taken as 0.1 eV. The transitions between bands are smeared by 0.1 eV, and their lifetimes, which would smooth peaks and dips, are left out.", "A reflectance is a flat surface's at normal incidence, and the colour is that of its mirror reflection in daylight. They and ε are means over polarisations. The film is free-standing and has that mean ε, and the sunlight is AM1.5G. The sphere is far smaller than the wavelength, and a value for a range is a mean over photon energy.", "r²SCAN puts the filled d bands of Au too high, so any transitions from them begin too low, in a true metal by some tenths of an eV.", "The lowest plasmon is taken as the first energy at which ε₁ rises through zero with an ε₂ under 2, or under 5 if that zero is sharp. The strongest peak of energy loss can lie far higher. Over 8 eV ε₁ often grazes zero, so the plasmon can be many eV wide, and another zero could have counted. Its energy hasn't been tested against measurement."], "structure": {"origin_choice": 2, "cell": {"a": 4.581, "c": 10.913}, "sites": [["Sr", "2c", 0.25, 0.25, 0.2398], ["Au", "2a", 0.75, 0.25, 0], ["Au", "2c", 0.25, 0.25, 0.6575], ["In", "2b", 0.75, 0.25, 0.5], ["Al", "2c", 0.25, 0.25, 0.8881]], "relaxed_in": "r²SCAN", "starting_structure": "a calculated one from the Open Quantum Materials Database"}, "values": {"unscreened_plasma_energy_of_free_electrons_eV": 5.16, "least_unscreened_plasma_energy_over_polarisations_eV": 3.51, "polarisation_of_plasmon_and_onset": "across c", "lowest_plasmon_eV": 8.28, "interband_onset_eV": null, "reflectance_percent": {"450 nm": 67, "550 nm": 75, "633 nm": 74, "650 nm": 74}, "permittivity_at_633_nm": {"ε1": -17, "ε2": 18}, "interband_ε2": {"0.5 eV": 107, "0.75 eV": 48, "1 eV": 35, "1.25 eV": 25, "1.5 eV": 24, "2 eV": 16, "3 eV": 4.3, "5 eV": 5.2}, "plasmonic_quality_−ε1/ε2_at_633_nm": 1.0, "colour_CIELAB": {"L*": 89, "a*": -3, "b*": 6, "C*": 7}, "sunlight_absorbed_by_an_opaque_piece_percent": 27, "daylight_through_a_10_nm_film_percent": 30, "width_of_hyperbolic_range_eV": 0.0, "absorption_of_a_small_sphere_in_water_um2_per_um3": {"400 to 700 nm": 28, "700 to 1350 nm": 4.1}, "mean_interband_ε2_from_800_to_2500_nm": 42}, "ground_state": {"method": "r²SCAN", "program": "dft", "energy_above_hull_meV_per_atom": 0, "magnetic_order": "none"}, "notes_on_the_results": {"notes": ["The free electrons' plasma energy is 5.16 eV (5.8 across c and 3.5 along c). The plasmon is given for light polarised across c, where the crystal conducts best. With the transitions between bands, the lowest plasmon lies at 8.28 eV, where that polarisation's ε₁ rises through zero and ε₂, with the free electrons' part, is 2.0. By axis, the lowest plasmons are: none under 8 eV across c and 3.19 eV (a zero at 0.24 eV is too damped) along c.", "Up to 8 eV, the mean ε₂ of the transitions between bands has a local peak of 6.5 at 3.5 eV. For light polarised across c, the ε₂ of the transitions between bands is already over 1 at 0.3 eV, the lowest energy that is looked at, so no onset is given. A clear window, in which it stays under 1 just above the plasmon, is looked for only where the plasmon lies under 5 eV.", "Between 0.5 and 5 eV, a small sphere of it in water absorbs with its most prominent peak at 3.08 eV, where its cross-section for each volume is 70 μm² per μm³ and ε is −1.6 + 3.1i for the polarisation that absorbs most. The sphere's plasmon needs ε₁ near −3.5 and a small ε₂.", "From 3.94 eV to 4.59 eV, ε₁ is negative for one polarisation and positive for another, and that is the widest of several such stretches. But to count as hyperbolic it has to be larger in size than ε₂ in both, and no such range is 0.05 eV wide. Within that stretch it comes nearest at 4.44 eV, where ε is −1.3 + 4.1i across c and 1.3 + 6.7i along c."]}, "run_times": {"this_property": ["r²SCAN single point with independent-particle optics (10 atoms, 256 k-points, 128-point k-mesh for the optics, 143 bands, k·p interpolation between the k-points): 1.9 min on 4 vCPUs (AMD EPYC)."]}}